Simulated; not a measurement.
{"formula": "ScZr2P3", "space_group": "Pnma", "property": "relaxed structure and formation energy", "method": {"name": "r²SCAN", "program": "dft", "known_error": "On compounds other than oxides and halides in our tests, it missed measured formation enthalpies by 0.06 eV per atom and volumes by 1.6% on average. Its competing phases and elements may have used any of our builds. Put on one zero, their energies agreed within 0.13 meV per atom in nine of ten, but about one magnetic run in fifty ended in another state."}, "notes": ["A learned potential took the relaxation's first steps, and DFT finished it. No distortion of lower symmetry was looked for, except any that an order of spins or orbitals brings, so the crystal may be unstable against one.", "The hull is built from a list of measured and predicted phases of these elements, in the same method. Most of those were relaxed by a learned potential and then loosely by DFT, which in a few left the potential's cell as it was.", "In our tests the cohesive energies of 22 transition metals missed by 0.4 eV per atom on average, and a compound carries its elements' errors in proportion.", "The states at the Fermi level are averaged over about 0.1 eV.", "A label such as Zr1 counts that element's sites, in the structure's order.", "The formation energy is relative to hcp Sc (ferromagnetic in r²SCAN, unlike the real metal; the moments lower that metal by about 40 meV per Sc atom), ω-Zr (lower in r²SCAN than its usual form) and black P (measured enthalpies usually start from red P or else from white P, which lies higher).", "Our list of phases has no other structure of this formula, so none was compared."], "values": {"formation_energy_eV_per_atom": -1.593, "energy_above_hull_meV_per_atom": 17, "cohesive_energy_eV_per_atom": 5.85, "band_gap_eV": 0.0, "states_at_fermi_level_per_eV_per_atom": 0.37, "unenhanced_sommerfeld_coefficient_mJ_per_K2_per_mol_of_atoms": 0.86, "density_g_per_cm3": 4.78, "volume_Å3_per_atom": 18.55, "magnetic_order": "none", "dimensions_of_bonding": 3, "is_polar": false, "nearest_neighbours_Å": {"Sc–P": 2.63, "Zr–P": 2.64}, "neighbours": {"Sc": "6 P (1 at 2.63, 1 at 2.64 and 4 at 2.65 Å), 10 Zr at 3.73 to 3.76 Å and 2 Sc at 3.74 Å [ScP₆ octahedron]", "Zr1": "6 P (1 at 2.64, 3 at 2.65 and 2 at 2.66 Å), 5 Sc (1 at 3.73, 2 at 3.74 and 2 at 3.75 Å) and 7 Zr (5 at 3.74 and 2 at 3.75 Å) [ZrP₆ octahedron]", "Zr2": "6 P (2 at 2.64 and 4 at 2.65 Å), 7 Zr (5 at 3.74 and 2 at 3.75 Å) and 5 Sc (3 at 3.74, 1 at 3.75 and 1 at 3.76 Å) [ZrP₆ octahedron]", "P1": "1 Sc at 2.63 Å and 5 Zr (1 at 2.64, 3 at 2.65 and 1 at 2.66 Å)", "P2": "4 Zr at 2.65 Å and 2 Sc at 2.65 Å", "P3": "3 Sc (1 at 2.64 and 2 at 2.65 Å) and 3 Zr (2 at 2.64 and 1 at 2.66 Å)"}, "lowest_mixture_of_other_formulas": [{"formula": "ZrP", "space_group": "P6_3/mmc", "share_of_atoms": 0.5, "formation_energy_eV_per_atom": -1.557, "structure_is_from": "the Materials Project"}, {"formula": "Sc2ZrP3", "space_group": "Pnma", "share_of_atoms": 0.5, "formation_energy_eV_per_atom": -1.663, "structure_is_from": "Alexandria"}], "energy_above_that_mixture_meV_per_atom": 17}, "structure": {"cell": {"a": 7.487, "b": 5.298, "c": 11.223}, "sites": [["Sc", "4c", 0.1251, 0.25, 0.0825], ["Zr", "4c", 0.1239, 0.25, 0.7504], ["Zr", "4c", 0.1247, 0.25, 0.4172], ["P", "4c", 0.3737, 0.25, 0.9173], ["P", "4c", 0.3748, 0.25, 0.2499], ["P", "4c", 0.3751, 0.25, 0.583]], "relaxed_in": "r²SCAN", "before_relaxation": {"source": "a calculated one from the Alexandria database", "space_group": "Pnma", "cell": {"a": 7.49, "b": 5.299, "c": 11.245}, "sites": [["Sc", "4c", 0.1252, 0.25, 0.0829], ["Zr", "4c", 0.1236, 0.25, 0.75], ["Zr", "4c", 0.1247, 0.25, 0.417], ["P", "4c", 0.3731, 0.25, 0.9176], ["P", "4c", 0.3748, 0.25, 0.2499], ["P", "4c", 0.3756, 0.25, 0.5828]]}}, "notes_on_the_results": {"notes": ["Through its 6 P, Sc shares edges with 2 Sc and 10 Zr, and corners with 4 Sc (Sc–P–Sc 180°) and 2 Zr. Through its 6 P, Zr1 shares edges with 5 Sc and 7 Zr, and corners with 2 Sc and 4 Zr (Zr–P–Zr 180°). Through its 6 P, Zr2 shares edges with 5 Sc and 7 Zr, and corners with 6 Zr (Zr–P–Zr 179 to 180°).", "No lower state came from starting with parallel or opposed spins."]}, "run_times": {"relaxation_and_ground_state": ["The learned potential PET-MAD, first guess at the structure, which DFT may not use (24 atoms): 12 s on 4 vCPUs (Intel Xeon).", "r²SCAN single point, 2 runs (24 atoms): 24 s (80 k-points, light settings) and 30 s (24 k-points, spin-polarised) on 4 vCPUs (Intel Xeon).", "r²SCAN single point, 11 runs: from 8 s (24 atoms, 96 k-points, light settings) to 31 s (48 atoms, 48 k-points, spin-polarised, light settings) on 16 vCPUs, summing to 2.6 min.", "r²SCAN relaxation (24 atoms, 96 k-points, 5 steps): 16 s on 16 vCPUs (Intel Xeon).", "r²SCAN single point with band energies (24 atoms, 108 k-points, bands at 126 k-points): 32 s on 16 vCPUs (AMD EPYC).", "Together these used 58 vCPU-minutes."]}}